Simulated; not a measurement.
{"formula": "Cs7Np3O6Cl12", "space_group": "I-43d", "property": "band gap", "method": {"name": "HSE06, without phonons or spin–orbit coupling", "program": "dft"}, "notes": ["HSE06 exaggerates a metal's splitting of the spins, and can make a half-metal of one that really has no such gap, or no moments.", "The calculation keeps the crystal's symmetry, so it could miss a gap that needs orbitals or charges to order, or atoms to pair.", "The remaining notes are on the crystal's structure and ground state.", "A partly filled 5f shell has several states in r²SCAN, and a calculation can end in one that is up to 0.1 eV per atom above the lowest, with another gap and another ranking of the magnetic orders.", "The ground state's moments on neptunium are the spins alone, without the orbital moments that spin–orbit coupling brings. The real moments on neptunium, and their order, may be quite different, or they may vanish.", "r²SCAN+rVV10 can give a metal moments that are too large, or that the real one lacks, and can choose the wrong order."], "caution": "Some of these results are doubtful; see the notes after them.", "structure": {"cell": {"a": 14.884}, "sites": [["Cs", "12a", 0.375, 0, 0.25], ["Cs", "16c", 0.1001, 0.1001, 0.1001], ["Np", "12b", 0.875, 0, 0.25], ["O", "24d", 0.7556, 0, 0.25], ["Cl", "48e", 0.0602, 0.4202, 0.8709]], "relaxed_in": "r²SCAN+rVV10", "starting_structure": "a calculated one from the Materials Project"}, "values": {"band_gap_eV": 0.0, "gap_of_one_spin_eV": 3.77}, "ground_state": {"method": "r²SCAN+rVV10", "program": "dft", "energy_above_hull_meV_per_atom": 0, "band_gap_eV": 0.0, "magnetic_order": "ferromagnetic", "kind_of_order_is_decided_in_this_method": false}, "notes_on_the_results": {"notes": ["The bands touch, cross or nearly do, so any gap is under 0.05 eV.", "The band edges aren't followed once the gap has closed, so how far the bands overlap or have crossed is unknown.", "It is a half-metal in HSE06: the minority spin has a gap of 3.77 eV, with the Fermi level about 2.4 eV above the gap's lower edge.", "In r²SCAN+rVV10 it is a half-metal too.", "The remaining notes are on the crystal's structure and ground state.", "The magnetic order is undecided, since the lowest states are too close to rank with confidence.", "A distortion to a lower symmetry shifts atoms by up to 0.05 Å, which is averaged out in the structure that is given.", "The ground state's Fermi level lies less than 0.1 eV above a gap of about 0.6 eV, with 2 electrons between them for every 56 atoms, and about 0.1 eV below a gap of about 0.3 eV, with 6 holes between them for every 56 atoms. r²SCAN puts the filled 5f levels of neptunium too high and the empty ones too low, which can close a gap, and then makes its magnetic order unreliable. Such salts are usually insulators, so the real crystal may well have a gap."], "on_the_method": {"known_error": "In our tests HSE06 and r²SCAN disagreed on which magnets are half-metals, as on Co₂MnSi and Co₂FeSi, and we have no test of one spin's gap against measurement."}}, "run_times": {"this_property": ["HSE06 single point with band energies, with its SCF unconverged (56 atoms, 4 k-points, bands at 3 k-points, spin-polarised): 6.1 min on 32 vCPUs (AMD EPYC).", "HSE06 single point with band energies, 2 runs (56 atoms, 4 k-points, bands at 3 k-points, spin-polarised): 47 to 80 min each on 32 vCPUs (AMD EPYC).", "PBEsol+U single point, 2 runs (56 atoms, 2 k-points, spin-polarised): 2.5 to 4.5 min each on 4 vCPUs (AMD EPYC).", "PBEsol+U single point, 3 runs (56 atoms, 2 k-points, spin-polarised): 7.6 to 10 min each on 16 vCPUs (AMD EPYC), summing to 28 min.", "PBEsol+U search for the lowest filling of the orbitals, with its SCF unconverged (56 atoms, 2 k-points, spin-polarised, light settings): 5.3 min on 4 vCPUs (AMD EPYC).", "PBEsol+U single point, with its SCF unconverged, 2 runs (56 atoms, 2 k-points, spin-polarised): 6.2 to 9.1 min each on 4 vCPUs (AMD EPYC).", "Together these used 80 vCPU-hours."]}}